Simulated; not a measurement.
{"formula": "Zr6P2O", "space_group": "C2/m", "property": "plasma frequency and Fermi velocity", "method": {"name": "r²SCAN", "program": "The DFT code and BoltzTraP2 26.3.1", "known_error": "In our tests on 28 metals, its plasma frequencies missed the measured ones by 13% in the median and were mostly too high, most of all in the magnets Fe and FeSn, at 1.7 and 2.6 times the measured."}, "notes": ["BoltzTraP2 interpolated the bands from 2646 irreducible k-points. The sums over the Fermi surface are at 300 K, without spin–orbit coupling. The plasma frequency is Drude's, unscreened. All electrons are taken to have one mean free path λ, which isn't calculated. Correlations that make electrons heavier are left out."], "structure": {"cell": {"a": 10.82, "b": 3.531, "c": 8.378, "beta": 91.97}, "sites": [["Zr", "4i", 0.0625, 0, 0.7457], ["Zr", "4i", 0.3594, 0, 0.5587], ["Zr", "4i", 0.3622, 0, 0.9509], ["P", "4i", 0.2474, 0, 0.2506], ["O", "2a", 0, 0, 0]], "relaxed_in": "r²SCAN", "starting_structure": "a calculated one from the Materials Project"}, "values": {"plasma_frequency_eV": 2.81, "rms_fermi_velocity_1e5_m_per_s": 3.24, "resistivity_times_mean_free_path_1e-16_ohm_m2": 21.6, "lowest_plasma_frequency_eV": 1.93, "highest_plasma_frequency_eV": 3.2, "resistivity_times_mean_free_path_along_best_axis_1e-16_ohm_m2": 17.2, "resistivity_times_mean_free_path_along_worst_axis_1e-16_ohm_m2": 43.5}, "ground_state": {"method": "r²SCAN", "program": "dft", "energy_above_hull_meV_per_atom": 24, "magnetic_order": "none"}, "notes_on_the_results": {"notes": ["The plasma frequency is 3.20 eV along c, 3.10 along b and 1.93 normal to the bc plane, with a root mean square of 2.81. On their own k-mesh, these sums have 0.51 states per eV and atom at the Fermi level.", "The resistivity times λ is 17.2 × 10⁻¹⁶ Ω m² at 2° from c, 17.3 along b and 43.5 at 2° from the normal to the bc plane, with a harmonic mean of 21.6."]}, "run_times": {"this_property": ["r²SCAN single point with band energies, 8 runs (9 atoms, 288 k-points): from 11 s (bands at 124 k-points) to 21 s (bands at 1,323 k-points) on 16 vCPUs (AMD EPYC), summing to 2.0 min.", "BoltzTraP2, band interpolation and Boltzmann transport, 4 runs (9 atoms, 6 bands): from 3 s (124 irreducible k-points) to 28 s (2,646 irreducible k-points) on 4 vCPUs (AMD EPYC), summing to 41 s.", "Together these used 35 vCPU-minutes."]}}